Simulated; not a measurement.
{"material": "amorphous P₀.₇Si₀.₃O₂.₃₅ on Si₃Ge", "family": "amorphous insulators on silicon, germanium and other cubic channels", "design": {"channel": "Si3Ge", "host": "P", "guest": "Si", "share": 0.3, "nitrogen": 0}, "what": "one periodic stack of amorphous P₀.₇Si₀.₃O₂.₃₅ and Si₃Ge(001), with two interfaces", "formula": "Ge24O103P26Si75", "method": "A stack is periodic, with two abrupt interfaces on Si₃Ge(001), and has no native oxide, interlayer, hydrogen or fixed charge. The insulator has just enough extra anions to take the electrons of the faces' cut bonds. The channel is an unstrained, ordered cell of eight atoms, and not a random alloy. The insulator was melted and quenched between the faces by the learned potential PET-MAD, with every mass set to 25 u, under restraints that keep the channel whole, its back bonds free of anions, the anions apart and the film unpolarised. Then r²SCAN relaxed it for up to about eight steps at one k-point, with the channel's inner planes held, and lined up the two sides by the potentials at their atoms. The insulator's edges are medians over 5 cells of the glass alone, which PET-MAD quenched and r²SCAN relaxed. They are from PBE0 with 1/ε∞ of exact exchange, in one snapshot of PET-MAD's zero-point and 300 K vibrations. The channel's edges are HSE06's at r²SCAN's lattice, with the valence edge raised as spin–orbit coupling raises r²SCAN's. The code is our DFT code, but for the channel's lattice and spin–orbit shift and the glass's ε∞, which are VASP's.", "check_against_measurements": {"summary": "This method failed its check, against internal photoemission from one group on 12 channels and photoemission from seven groups on silicon. Between channels, a change in the insulator's conduction edge over the channel's valence edge was 0.68 eV off (root mean square), where 0.5 was allowed and predicting no change gives 0.70. A change of insulator was 0.69 eV off for electrons, against 0.64, and 0.87 for holes, against 0.92. Without silica, both were about twice as far off as predicting no change. Against internal photoemission, the conduction edges of insulators other than silica lay 0.5 eV too low on silicon, on average, and 0.5 eV too high on germanium. Barriers for holes were 0.7 eV too high on average, and Al₂O₃'s and HfO₂'s on silicon 0.9 to 2.3 eV too high. Nine of the alloy channels weren't compared, SiGe among them. The channel's gap, which the barrier for electrons subtracts, is unchecked, as are the density, the permittivity and the bonds.", "properties": {}}, "caveats": ["The potential feels no long-range field, and it sets where the ions near the interface end up, and so the interface's dipole. Melting eight pairs again in r²SCAN moved their mean barriers by up to 0.7 eV, and the standard errors leave that out.", "A stack has a gap if r²SCAN gives it over 0.3 eV at its one k-point. The others are averaged in, and the mean is unsound if they are the majority.", "By our own rule, a cell is partly crystallised if its cations' strongest Bragg peak is over half a perfect crystal's. Glassy ones have 0.15 to 0.4 of it, and some lie between.", "The hybrid's gaps of these glasses can miss those of real films by about 2 eV either way. Silica's is 9.9 eV against a measured 8.9 (Afanas'ev and Stesmans, 2000)."], "this_stack": {"electron_barrier_ev": null, "hole_barrier_ev": null, "r2scan_gap_at_one_k_point_ev": 0.14}, "mean_of_all_stacks": {"electron_barrier_ev": null, "hole_barrier_ev": null, "percent_with_a_gap": 40.0}, "partly_crystallised": false, "strongest_bragg_peak_of_the_cations": 0.218, "mean_atom_of_the_channel_faces": {"bonds_to_insulator_anions": 2.25, "bonds_to_insulator_cations": 0.0, "bonds_along_the_face": 0.0, "share_with_under_four_bonds": 0.0}, "largest_force_left_ev_angstrom": 0.162, "quench_ps": 13.8, "structure_from_learned_potential": {"lattice_angstrom": [[10.99, 0.0, 0.0], [0.0, 10.99, 0.0], [0.0, 0.0, 36.6]], "sites_fractional": [["Si", 0.0521, 0.0233, 0.3769], ["Si", 0.2449, 0.2563, 0.3817], ["Si", 0.9676, 0.4913, 0.372], ["Si", 0.3174, 0.763, 0.3899], ["Si", 0.4854, 0.9851, 0.3715], ["Si", 0.7711, 0.2823, 0.3774], ["Si", 0.4647, 0.4631, 0.3746], ["Si", 0.7444, 0.7427, 0.3728], ["Ge", 0.1221, 0.3762, 0.3414], ["Si", 0.3738, 0.1365, 0.3406], ["Ge", 0.1264, 0.8757, 0.3345], ["Si", 0.3711, 0.628, 0.3407], ["Ge", 0.6215, 0.3704, 0.3386], ["Si", 0.8849, 0.1275, 0.3444], ["Ge", 0.6284, 0.8785, 0.3358], ["Si", 0.8619, 0.6216, 0.3333], ["Si", 0.9999, 0.2499, 0.3022], ["Ge", 0.2575, 0.0057, 0.3], ["Si", 0.9962, 0.7479, 0.2999], ["Ge", 0.2462, 0.5025, 0.3018], ["Si", 0.4984, 0.247, 0.3005], ["Ge", 0.7597, 0.0091, 0.3016], ["Si", 0.4993, 0.7468, 0.3008], ["Ge", 0.7416, 0.4943, 0.2978], ["Si", 0.1236, 0.1264, 0.2627], ["Si", 0.3764, 0.3736, 0.2627], ["Si", 0.1236, 0.6264, 0.2627], ["Si", 0.3764, 0.8736, 0.2627], ["Si", 0.6236, 0.1264, 0.2627], ["Si", 0.8764, 0.3736, 0.2627], ["Si", 0.6236, 0.6264, 0.2627], ["Si", 0.8764, 0.8736, 0.2627], ["Si", 0.9986, 0.0014, 0.226], ["Si", 0.2514, 0.2486, 0.226], ["Si", 0.9986, 0.5014, 0.226], ["Si", 0.2514, 0.7486, 0.226], ["Si", 0.4986, 0.0014, 0.226], ["Si", 0.7514, 0.2486, 0.226], ["Si", 0.4986, 0.5014, 0.226], ["Si", 0.7514, 0.7486, 0.226], ["Ge", 0.1236, 0.3736, 0.1885], ["Si", 0.3764, 0.1264, 0.1885], ["Ge", 0.1236, 0.8736, 0.1885], ["Si", 0.3764, 0.6264, 0.1885], ["Ge", 0.6236, 0.3736, 0.1885], ["Si", 0.8764, 0.1264, 0.1885], ["Ge", 0.6236, 0.8736, 0.1885], ["Si", 0.8764, 0.6264, 0.1885], ["Si", 0.9986, 0.2486, 0.1501], ["Ge", 0.2514, 0.0014, 0.1501], ["Si", 0.9986, 0.7486, 0.1501], ["Ge", 0.2514, 0.5014, 0.1501], ["Si", 0.4986, 0.2486, 0.1501], ["Ge", 0.7514, 0.0014, 0.1501], ["Si", 0.4986, 0.7486, 0.1501], ["Ge", 0.7514, 0.5014, 0.1501], ["Si", 0.1236, 0.1264, 0.1126], ["Si", 0.3764, 0.3736, 0.1126], ["Si", 0.1236, 0.6264, 0.1126], ["Si", 0.3764, 0.8736, 0.1126], ["Si", 0.6236, 0.1264, 0.1126], ["Si", 0.8764, 0.3736, 0.1126], ["Si", 0.6236, 0.6264, 0.1126], ["Si", 0.8764, 0.8736, 0.1126], ["Si", 0.9988, 0.0009, 0.0756], ["Si", 0.2518, 0.2509, 0.0754], ["Si", 0.9945, 0.5038, 0.0752], ["Si", 0.2482, 0.7557, 0.0766], ["Si", 0.4999, 0.9993, 0.0748], ["Si", 0.752, 0.2465, 0.0753], ["Si", 0.5035, 0.4945, 0.0776], ["Si", 0.7521, 0.7521, 0.0741], ["Ge", 0.1168, 0.3732, 0.0388], ["Si", 0.38, 0.1294, 0.0379], ["Ge", 0.1074, 0.8595, 0.0372], ["Si", 0.3889, 0.6328, 0.0451], ["Ge", 0.6111, 0.3591, 0.0378], ["Si", 0.8906, 0.1387, 0.0385], ["Ge", 0.621, 0.8696, 0.0351], ["Si", 0.8816, 0.6343, 0.0353], ["Si", 0.063, 0.2489, 0.9875], ["Ge", 0.2363, 0.0088, 0.005], ["Si", 0.0175, 0.6867, 0.9862], ["Ge", 0.2459, 0.5266, 0.0105], ["Si", 0.516, 0.2188, 0.994], ["Ge", 0.7419, 0.0242, 0.0028], ["Si", 0.5184, 0.7124, 0.0003], ["Ge", 0.7266, 0.5097, 0.0049], ["O", 0.7767, 0.7692, 0.9229], ["O", 0.9237, 0.2549, 0.9652], ["O", 0.9487, 0.3835, 0.5063], ["O", 0.3483, 0.6463, 0.8776], ["O", 0.6732, 0.5051, 0.7973], ["O", 0.2119, 0.2948, 0.4258], ["O", 0.1543, 0.5033, 0.9148], ["P", 0.9177, 0.6693, 0.4296], ["O", 0.4332, 0.0597, 0.591], ["O", 0.7397, 0.2465, 0.5434], ["O", 0.928, 0.4007, 0.6946], ["O", 0.67, 0.1527, 0.866], ["P", 0.536, 0.645, 0.4263], ["O", 0.9361, 0.4632, 0.6174], ["O", 0.5145, 0.5096, 0.4169], ["O", 0.0884, 0.2147, 0.477], ["P", 0.4834, 0.4236, 0.5816], ["O", 0.5789, 0.6686, 0.4646], ["O", 0.7873, 0.9733, 0.9571], ["O", 0.0583, 0.8425, 0.8889], ["O", 0.1859, 0.775, 0.4102], ["P", 0.41, 0.3066, 0.8264], ["P", 0.433, 0.5991, 0.6411], ["Si", 0.6107, 0.2924, 0.5274], ["O", 0.6328, 0.3144, 0.4847], ["O", 0.0496, 0.4943, 0.7352], ["Si", 0.5711, 0.0469, 0.8805], ["O", 0.0473, 0.5952, 0.5174], ["Si", 0.7531, 0.499, 0.8344], ["O", 0.7499, 0.3607, 0.8529], ["P", 0.4241, 0.1756, 0.5733], ["O", 0.1869, 0.3751, 0.6117], ["O", 0.6596, 0.7066, 0.6818], ["O", 0.514, 0.5161, 0.6112], ["O", 0.3701, 0.8963, 0.3814], ["O", 0.4113, 0.7083, 0.4218], ["O", 0.7482, 0.7127, 0.7742], ["O", 0.9685, 0.6276, 0.8907], ["P", 0.0677, 0.3803, 0.7077], ["O", 0.706, 0.4767, 0.6801], ["O", 0.891, 0.5499, 0.8275], ["P", 0.1084, 0.8521, 0.4391], ["Si", 0.237, 0.3601, 0.5702], ["P", 0.0647, 0.4673, 0.5105], ["O", 0.5205, 0.9985, 0.8415], ["O", 0.7149, 0.3636, 0.6105], ["O", 0.1394, 0.4425, 0.6743], ["O", 0.341, 0.853, 0.8386], ["P", 0.4755, 0.8806, 0.8214], ["O", 0.9332, 0.4066, 0.9131], ["P", 0.5239, 0.022, 0.4492], ["P", 0.8517, 0.3402, 0.9406], ["O", 0.6077, 0.5742, 0.7357], ["P", 0.0965, 0.8707, 0.93], ["O", 0.7777, 0.2538, 0.9143], ["O", 0.7412, 0.8405, 0.4644], ["O", 0.4644, 0.2685, 0.956], ["O", 0.2167, 0.795, 0.9337], ["O", 0.3379, 0.9707, 0.9666], ["P", 0.9171, 0.5274, 0.7173], ["O", 0.1436, 0.3115, 0.9556], ["P", 0.8387, 0.1613, 0.5615], ["O", 0.437, 0.7253, 0.631], ["O", 0.0062, 0.587, 0.4053], ["O", 0.0329, 0.9454, 0.4154], ["O", 0.5742, 0.3361, 0.8974], ["O", 0.6483, 0.9456, 0.9024], ["Si", 0.7033, 0.2189, 0.4574], ["O", 0.5705, 0.9989, 0.4085], ["P", 0.8467, 0.3709, 0.6086], ["O", 0.2917, 0.2237, 0.5649], ["O", 0.8833, 0.796, 0.8486], ["O", 0.3556, 0.4536, 0.5661], ["Si", 0.2381, 0.408, 0.9376], ["O", 0.9059, 0.2565, 0.5893], ["P", 0.7722, 0.7455, 0.6493], ["O", 0.5198, 0.8961, 0.4691], ["O", 0.0092, 0.7536, 0.451], ["Si", 0.0142, 0.5325, 0.9198], ["Si", 0.8685, 0.654, 0.8602], ["P", 0.632, 0.8069, 0.485], ["O", 0.4357, 0.752, 0.9657], ["O", 0.6121, 0.7827, 0.5235], ["O", 0.4915, 0.8776, 0.7824], ["O", 0.1399, 0.4358, 0.4744], ["O", 0.6947, 0.2516, 0.4147], ["O", 0.6182, 0.6142, 0.9863], ["Si", 0.9553, 0.239, 0.4945], ["Si", 0.4431, 0.2545, 0.9095], ["O", 0.6302, 0.1294, 0.9862], ["O", 0.1758, 0.9023, 0.4695], ["O", 0.9086, 0.6435, 0.6985], ["O", 0.41, 0.0896, 0.449], ["O", 0.324, 0.3408, 0.9091], ["O", 0.5009, 0.1982, 0.5374], ["P", 0.9547, 0.9075, 0.8649], ["O", 0.8464, 0.2109, 0.467], ["O", 0.8001, 0.8723, 0.6563], ["O", 0.8574, 0.763, 0.4018], ["O", 0.3074, 0.289, 0.4903], ["O", 0.5734, 0.4215, 0.5494], ["O", 0.9756, 0.5692, 0.9608], ["O", 0.3648, 0.3609, 0.3823], ["O", 0.0076, 0.8002, 0.9559], ["O", 0.5299, 0.313, 0.809], ["O", 0.1103, 0.2626, 0.7191], ["P", 0.7145, 0.5895, 0.7646], ["O", 0.4762, 0.293, 0.5981], ["O", 0.3134, 0.4776, 0.9691], ["O", 0.8677, 0.964, 0.8953], ["O", 0.9948, 0.9979, 0.8392], ["O", 0.8227, 0.5037, 0.7488], ["O", 0.1327, 0.3939, 0.5422], ["O", 0.8345, 0.5945, 0.4508], ["O", 0.6261, 0.6887, 0.3967], ["P", 0.627, 0.5747, 0.6923], ["O", 0.8718, 0.3876, 0.3873], ["Si", 0.3528, 0.8474, 0.9439], ["O", 0.1185, 0.1192, 0.9967], ["P", 0.3993, 0.7646, 0.8696], ["P", 0.2005, 0.3014, 0.4672], ["O", 0.7653, 0.4232, 0.9606], ["O", 0.1573, 0.6561, 0.9958], ["O", 0.1049, 0.0011, 0.9362], ["P", 0.2492, 0.4038, 0.6496], ["O", 0.7976, 0.049, 0.5774], ["O", 0.146, 0.1329, 0.3838], ["O", 0.3351, 0.3155, 0.6634], ["O", 0.7284, 0.6008, 0.8663], ["O", 0.3041, 0.5373, 0.6408], ["O", 0.2961, 0.3628, 0.8153], ["O", 0.5279, 0.7729, 0.8479], ["O", 0.4879, 0.557, 0.6787], ["O", 0.415, 0.8557, 0.9028], ["P", 0.7682, 0.9017, 0.9216], ["O", 0.6386, 0.089, 0.466], ["P", 0.6878, 0.2801, 0.8811], ["O", 0.4127, 0.2284, 0.8613], ["O", 0.9392, 0.1551, 0.531], ["O", 0.4834, 0.1082, 0.91]]}, "structure_after_r2scan": {"lattice_angstrom": [[10.99, 0.0, 0.0], [0.0, 10.99, 0.0], [0.0, 0.0, 36.6]], "sites_fractional": [["Si", 0.0524, 0.0208, 0.3767], ["Si", 0.2475, 0.2511, 0.3813], ["Si", 0.967, 0.4885, 0.3719], ["Si", 0.3188, 0.757, 0.3893], ["Si", 0.4858, 0.9792, 0.3726], ["Si", 0.7781, 0.2753, 0.3765], ["Si", 0.4648, 0.4596, 0.3747], ["Si", 0.745, 0.7374, 0.3732], ["Ge", 0.1228, 0.3751, 0.3423], ["Si", 0.3766, 0.1324, 0.3416], ["Ge", 0.1221, 0.8772, 0.3334], ["Si", 0.3735, 0.625, 0.3401], ["Ge", 0.6233, 0.3669, 0.3393], ["Si", 0.8875, 0.1239, 0.3426], ["Ge", 0.6314, 0.8773, 0.337], ["Si", 0.8615, 0.6183, 0.3335], ["Si", 0.0017, 0.2502, 0.3019], ["Ge", 0.2587, 0.0052, 0.3004], ["Si", 0.9952, 0.745, 0.2998], ["Ge", 0.2461, 0.5005, 0.3016], ["Si", 0.4977, 0.2453, 0.3007], ["Ge", 0.759, 0.0073, 0.301], ["Si", 0.501, 0.747, 0.3011], ["Ge", 0.7407, 0.4924, 0.2978], ["Si", 0.1236, 0.1264, 0.2627], ["Si", 0.3764, 0.3736, 0.2627], ["Si", 0.1236, 0.6264, 0.2627], ["Si", 0.3764, 0.8736, 0.2627], ["Si", 0.6236, 0.1264, 0.2627], ["Si", 0.8764, 0.3736, 0.2627], ["Si", 0.6236, 0.6264, 0.2627], ["Si", 0.8764, 0.8736, 0.2627], ["Si", 0.9986, 0.0014, 0.226], ["Si", 0.2514, 0.2486, 0.226], ["Si", 0.9986, 0.5014, 0.226], ["Si", 0.2514, 0.7486, 0.226], ["Si", 0.4986, 0.0014, 0.226], ["Si", 0.7514, 0.2486, 0.226], ["Si", 0.4986, 0.5014, 0.226], ["Si", 0.7514, 0.7486, 0.226], ["Ge", 0.1236, 0.3736, 0.1885], ["Si", 0.3764, 0.1264, 0.1885], ["Ge", 0.1236, 0.8736, 0.1885], ["Si", 0.3764, 0.6264, 0.1885], ["Ge", 0.6236, 0.3736, 0.1885], ["Si", 0.8764, 0.1264, 0.1885], ["Ge", 0.6236, 0.8736, 0.1885], ["Si", 0.8764, 0.6264, 0.1885], ["Si", 0.9986, 0.2486, 0.1501], ["Ge", 0.2514, 0.0014, 0.1501], ["Si", 0.9986, 0.7486, 0.1501], ["Ge", 0.2514, 0.5014, 0.1501], ["Si", 0.4986, 0.2486, 0.1501], ["Ge", 0.7514, 0.0014, 0.1501], ["Si", 0.4986, 0.7486, 0.1501], ["Ge", 0.7514, 0.5014, 0.1501], ["Si", 0.1236, 0.1264, 0.1126], ["Si", 0.3764, 0.3736, 0.1126], ["Si", 0.1236, 0.6264, 0.1126], ["Si", 0.3764, 0.8736, 0.1126], ["Si", 0.6236, 0.1264, 0.1126], ["Si", 0.8764, 0.3736, 0.1126], ["Si", 0.6236, 0.6264, 0.1126], ["Si", 0.8764, 0.8736, 0.1126], ["Si", 0.9996, 0.0004, 0.0756], ["Si", 0.2509, 0.2509, 0.0758], ["Si", 0.9943, 0.5032, 0.0761], ["Si", 0.2467, 0.7559, 0.0764], ["Si", 0.5001, 0.9988, 0.0752], ["Si", 0.7536, 0.2454, 0.0744], ["Si", 0.5035, 0.4935, 0.0778], ["Si", 0.75, 0.7526, 0.0742], ["Ge", 0.1132, 0.3709, 0.0399], ["Si", 0.3782, 0.1272, 0.0388], ["Ge", 0.1041, 0.8581, 0.0365], ["Si", 0.3838, 0.6278, 0.0455], ["Ge", 0.609, 0.3576, 0.0374], ["Si", 0.8921, 0.1341, 0.0363], ["Ge", 0.618, 0.8691, 0.0347], ["Si", 0.8757, 0.6291, 0.0365], ["Si", 0.0386, 0.24, 0.992], ["Ge", 0.2335, 0.0096, 0.0064], ["Si", 0.0093, 0.6755, 0.9885], ["Ge", 0.2418, 0.52, 0.0111], ["Si", 0.5118, 0.2161, 0.9952], ["Ge", 0.7384, 0.0215, 0.0019], ["Si", 0.5114, 0.7111, 0.002], ["Ge", 0.7206, 0.5089, 0.0046], ["O", 0.7564, 0.77, 0.9194], ["O", 0.897, 0.2472, 0.9661], ["O", 0.9613, 0.3708, 0.5069], ["O", 0.3506, 0.6316, 0.8807], ["O", 0.6924, 0.4904, 0.7897], ["O", 0.2217, 0.2807, 0.4268], ["O", 0.1382, 0.496, 0.9142], ["P", 0.9183, 0.6631, 0.4308], ["O", 0.4703, 0.0863, 0.5972], ["O", 0.7551, 0.2496, 0.5449], ["O", 0.9714, 0.4282, 0.6903], ["O", 0.6443, 0.1582, 0.8638], ["P", 0.5356, 0.6404, 0.4263], ["O", 0.9777, 0.4952, 0.6125], ["O", 0.5131, 0.5053, 0.4171], ["O", 0.1037, 0.2024, 0.4793], ["P", 0.5056, 0.4445, 0.5742], ["O", 0.579, 0.6601, 0.4648], ["O", 0.7803, 0.97, 0.9553], ["O", 0.044, 0.8341, 0.8916], ["O", 0.1858, 0.7689, 0.409], ["P", 0.3821, 0.3351, 0.8302], ["P", 0.4704, 0.626, 0.6334], ["Si", 0.6311, 0.2943, 0.5255], ["O", 0.6552, 0.3022, 0.4827], ["O", 0.0841, 0.5183, 0.7336], ["Si", 0.5525, 0.0483, 0.8796], ["O", 0.0518, 0.5856, 0.5159], ["Si", 0.7454, 0.4934, 0.8316], ["O", 0.7299, 0.3608, 0.8524], ["P", 0.4522, 0.1933, 0.5755], ["O", 0.2185, 0.3988, 0.6109], ["O", 0.687, 0.7332, 0.6828], ["O", 0.538, 0.548, 0.6001], ["O", 0.3678, 0.8922, 0.3811], ["O", 0.4128, 0.7071, 0.422], ["O", 0.7601, 0.7068, 0.7718], ["O", 0.9438, 0.6211, 0.894], ["P", 0.109, 0.4088, 0.7051], ["O", 0.7553, 0.512, 0.6704], ["O", 0.8871, 0.539, 0.8293], ["P", 0.1099, 0.8468, 0.438], ["Si", 0.2593, 0.3706, 0.569], ["P", 0.0751, 0.4582, 0.5099], ["O", 0.5005, 0.9929, 0.8416], ["O", 0.7491, 0.4283, 0.5979], ["O", 0.185, 0.4776, 0.6736], ["O", 0.3312, 0.8341, 0.8402], ["P", 0.4636, 0.869, 0.8231], ["O", 0.9163, 0.3985, 0.9133], ["P", 0.5306, 0.0113, 0.452], ["P", 0.8326, 0.3348, 0.9408], ["O", 0.6394, 0.5677, 0.728], ["P", 0.0792, 0.8631, 0.9329], ["O", 0.7554, 0.2525, 0.9135], ["O", 0.7454, 0.8274, 0.4688], ["O", 0.4596, 0.2644, 0.9569], ["O", 0.2028, 0.7928, 0.9362], ["O", 0.3274, 0.9704, 0.9664], ["P", 0.9518, 0.5487, 0.7154], ["O", 0.1033, 0.3234, 0.9593], ["P", 0.8578, 0.178, 0.566], ["O", 0.4767, 0.7541, 0.6262], ["O", 0.0057, 0.5818, 0.4059], ["O", 0.0328, 0.9405, 0.4148], ["O", 0.5539, 0.3388, 0.8983], ["O", 0.6351, 0.955, 0.9024], ["Si", 0.7214, 0.1996, 0.457], ["O", 0.5674, 0.984, 0.4108], ["P", 0.8797, 0.4154, 0.6016], ["O", 0.3172, 0.2343, 0.5678], ["O", 0.8801, 0.7867, 0.8478], ["O", 0.3743, 0.4648, 0.56], ["Si", 0.2114, 0.3979, 0.9398], ["O", 0.9278, 0.2877, 0.5877], ["P", 0.8036, 0.8092, 0.6586], ["O", 0.525, 0.8867, 0.4726], ["O", 0.0115, 0.7494, 0.4509], ["Si", 0.9979, 0.5231, 0.9213], ["Si", 0.8565, 0.647, 0.8603], ["P", 0.6334, 0.792, 0.4876], ["O", 0.4247, 0.7506, 0.968], ["O", 0.6103, 0.7621, 0.5257], ["O", 0.4823, 0.8614, 0.7843], ["O", 0.1495, 0.4246, 0.4741], ["O", 0.7129, 0.2308, 0.4145], ["O", 0.6121, 0.6152, 0.987], ["Si", 0.9699, 0.2251, 0.4964], ["Si", 0.4254, 0.2531, 0.9115], ["O", 0.6258, 0.127, 0.9862], ["O", 0.1797, 0.8981, 0.4677], ["O", 0.9403, 0.6697, 0.6999], ["O", 0.4203, 0.0841, 0.454], ["O", 0.2926, 0.3137, 0.914], ["O", 0.5206, 0.2041, 0.5377], ["P", 0.9491, 0.8989, 0.8647], ["O", 0.8631, 0.1887, 0.4688], ["O", 0.8124, 0.9274, 0.676], ["O", 0.8538, 0.7567, 0.4039], ["O", 0.3198, 0.2842, 0.4913], ["O", 0.5912, 0.4321, 0.5412], ["O", 0.9659, 0.5579, 0.9629], ["O", 0.365, 0.3588, 0.3829], ["O", 0.9925, 0.7863, 0.9576], ["O", 0.4987, 0.3907, 0.8195], ["O", 0.1529, 0.2909, 0.7157], ["P", 0.7369, 0.5835, 0.7601], ["O", 0.5063, 0.3206, 0.5949], ["O", 0.2984, 0.4663, 0.9687], ["O", 0.8537, 0.9609, 0.8918], ["O", 0.9999, 0.9837, 0.8389], ["O", 0.8542, 0.5098, 0.7445], ["O", 0.1474, 0.3918, 0.5425], ["O", 0.8395, 0.5873, 0.453], ["O", 0.6259, 0.6839, 0.3969], ["P", 0.6657, 0.5951, 0.6857], ["O", 0.8736, 0.3835, 0.3879], ["Si", 0.3398, 0.8435, 0.9458], ["O", 0.1351, 0.1304, 0.9939], ["P", 0.394, 0.7525, 0.8723], ["P", 0.2131, 0.291, 0.468], ["O", 0.7475, 0.4231, 0.9595], ["O", 0.1509, 0.6471, 0.9962], ["O", 0.0776, 0.9929, 0.9402], ["P", 0.2882, 0.4351, 0.6469], ["O", 0.8225, 0.0779, 0.5889], ["O", 0.147, 0.1283, 0.3844], ["O", 0.3789, 0.3509, 0.6602], ["O", 0.7116, 0.6012, 0.8607], ["O", 0.3398, 0.5674, 0.6349], ["O", 0.2632, 0.3555, 0.8138], ["O", 0.5225, 0.7689, 0.8509], ["O", 0.5318, 0.5729, 0.6688], ["O", 0.4024, 0.8472, 0.9046], ["P", 0.7554, 0.903, 0.9194], ["O", 0.6515, 0.0737, 0.4665], ["P", 0.6657, 0.2829, 0.881], ["O", 0.3938, 0.2419, 0.8609], ["O", 0.9532, 0.1516, 0.535], ["O", 0.4605, 0.1072, 0.9081]]}, "definitions": "The barrier for holes is the channel's valence edge less the insulator's, and that for electrons is the insulator's conduction edge less the channel's. By our own rule, the glass's valence edge passes over one filled level for every 20 anions, which in oxides usually puts it 0.2 to 0.7 eV under the highest, and with nitrogen can put it further. Its conduction edge passes over up to as many empty levels that are spread over fewer than ten atoms.", "notes_on_the_results": {"why_null": "Most of this design's stacks have no gap, so charge can cross their interfaces and pin the line-up. The mean barriers are left null, as are those of each stack with no gap."}, "run_times": ["r²SCAN and HSE06 on the channel's crystal in our DFT code (8 atoms): 120 s on 16 vCPUs (Intel Xeon).", "melt, quench and vibrations of the glass with PET-MAD, 6 runs (114 atoms): 2,326 to 2,442 s each on 4 vCPUs (AMD EPYC).", "r²SCAN relaxation of the glass in our DFT code, 5 runs (114 atoms): 423 to 877 s each on 16 vCPUs (AMD EPYC, Intel Xeon).", "levels of the glass in our DFT code, once with HSE06 and twice with dielectric-dependent PBE0, 5 runs (114 atoms): 280 to 1,039 s each on 16 vCPUs (AMD EPYC, Intel Xeon).", "r²SCAN relaxation of the glass in our DFT code, with no result: 3,830 s on 16 vCPUs (AMD EPYC).", "melt and quench of the insulator on the channel with PET-MAD, 10 runs (228 atoms): 974 to 1,493 s each on 16 vCPUs (AMD EPYC).", "r²SCAN relaxation of the stack in our DFT code, 10 runs (228 atoms): 219 to 529 s each on 16 vCPUs (Intel Xeon)."]}